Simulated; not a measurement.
{"material": "amorphous SiO₂/largely crystalline HfO₂ with an oxide layer of 75% Ac and 25% Ga", "family": "dipole layers between amorphous silica and largely crystalline hafnia", "design": {"dopant": "Ac", "codopant": "Ga", "share": 25}, "added_cations_1e14_per_cm2": {"Ac": 5.44, "Ga": 1.81}, "method": "Learned potentials made this structure. NEP89 quenched the two films, and PET-MAD relaxed them, and then, with every mass set to 25 u, melted the middle of the stack at 5000 K, held it at 3200 K for 4.5 ps, cooled it to 1400 K in 9 ps and then to 100 K, and relaxed it. r²SCAN at 500 eV (PAW, Γ point, dipole correction) then relaxed it for up to 12 steps, towards 0.12 eV/Å. Atoms tagged 0 stayed where the potentials put them, and those tagged 2 moved as one body. The undoped stacks' and crystalline oxides' values were calculated beforehand in the DFT code, with the same PAW files. A threshold shift is the vacuum step of a blank, which is the same stack with a layer of HfO₂, less this stack's.", "check_against_measurements": "This method missed its check: for six elements, differences between mean shifts were 0.32 V off, where 0.25 was allowed and predicting no change gives 0.44. That supports a large change's direction, and not its size. The other quantities are unchecked. No measured shift was compared for Ac. No measured shift was compared for Ga.", "limits": "There is no silicon channel, gate metal or fixed charge, and the layer was put at the interface by hand. The potentials have no explicit long-range electrostatics. PET-MAD's energies favour large dipoles more than r²SCAN's do, so it probably exaggerates differences between layers. The slab's free faces can set its gap. The melt's height is fixed by an assumed volume for each oxide, which the added thickness mostly repeats.", "note": "This is one small glass. Its step scatters from glass to glass by 0.6 to 1.2 V, depending on the layer, so only the mean of many is a prediction. A state's shares are as the DFT code divides it among the atoms, and another division would give other shares.", "zero_of_the_shifts": "The blank only adds HfO₂ to HfO₂, which should shift nothing, yet its vacuum step lies 0.26 ± 0.05 V from that of the stack with no layer, for an unknown cause. So the zero of these shifts is unsure by about that much, and those from the blank were mostly more negative than the measured ones.", "threshold_shift_of_all_cells_V": {"mean": -0.491, "standard_error": 0.072, "cells": 126, "mean_from_the_stack_with_no_layer": -0.238}, "r2SCAN": {"vacuum_step_hafnia_less_silica_eV": -1.982, "slab_gap_eV": 4.003, "highest_filled_state_shares": {"O": 0.93, "Si": 0.01, "Hf": 0.03, "Ac": 0.03, "Ga": 0.0}, "lowest_empty_state_shares": {"O": 0.4, "Si": 0.0, "Hf": 0.6, "Ac": 0.0, "Ga": 0.0}, "threshold_shift_V": 0.692, "largest_force_left_eV_per_angstrom": 0.75, "dopants": {"Ac": {"effective_coordination_number": 5.55, "oxygen_bond_angstrom": 2.527, "share_of_its_oxygens_on_Si": 0.38, "share_of_its_oxygens_on_Hf": 0.62}, "Ga": {"effective_coordination_number": 3.78, "oxygen_bond_angstrom": 1.852, "share_of_its_oxygens_on_Si": 0.5, "share_of_its_oxygens_on_Hf": 0.25}}, "Si_O_Si_bridges": 43, "oxygens_on_one_Si": 11, "O_O_bonds": 0}, "structure_from_the_learned_potentials": {"cell_angstrom": [10.5, 10.5, 30.0], "elements": "O Si O Si O O O Si Si Si Si O O O O O O O Si O O O O O O O O Si Si O O O Si Si Si Si O O O O O Si O Si Si O O Si O O O Si Si Si O O Si O O O O O O O O O O Si Si O O Si O O O Hf Hf O O O O Hf Hf O O Hf O O O Hf Hf O Hf O O O O O O Hf Hf Hf O Hf Hf O O O O O O O O O Hf Hf Hf O O O O Hf Hf O O O Hf O O Hf O Hf Hf O Hf O O O O Hf O O O O O O Ac O O O Ac O O Ac O O O Ac Ga Ga O O Ac Ac", "tags": "00011100100010000111001100100010110000110000111000011111110011111011111012211122112222122111112111222211121111111112222122222211112121212212222211111111111111111111", "positions_angstrom": [[5.39, 8.342, 6.126], [2.246, 3.444, 6.21], [2.34, 6.485, 8.194], [3.652, 8.898, 11.216], [8.722, 5.386, 10.708], [6.44, 2.562, 15.536], [1.194, 2.421, 5.492], [0.856, 8.887, 6.708], [7.532, 4.095, 10.327], [4.861, 2.137, 6.824], [2.404, 6.354, 6.564], [0.125, 1.775, 7.817], [9.529, 9.206, 10.782], [1.341, 10.381, 6.27], [5.27, 7.155, 8.441], [6.27, 3.005, 6.836], [5.158, 4.375, 8.684], [4.262, 3.286, 10.949], [2.167, 0.906, 11.32], [8.889, 0.633, 16.438], [3.773, 2.955, 5.917], [7.704, 4.504, 8.72], [7.205, 1.447, 13.078], [3.126, 2.692, 15.079], [3.962, 6.274, 6.196], [1.108, 8.76, 8.306], [2.607, 8.055, 10.3], [6.443, 4.4, 7.689], [5.823, 9.786, 6.739], [7.312, 9.922, 6.15], [7.588, 0.372, 10.666], [1.628, 7.661, 5.97], [5.085, 4.258, 12.013], [8.126, 1.509, 11.731], [0.986, 2.712, 8.797], [5.941, 8.342, 9.297], [6.418, 5.698, 6.697], [5.719, 9.681, 8.368], [3.496, 0.022, 10.933], [9.721, 9.075, 13.39], [4.353, 1.982, 8.375], [0.433, 1.247, 6.314], [5.031, 0.62, 6.266], [8.786, 10.09, 6.703], [10.158, 9.961, 12.131], [5.203, 8.474, 10.731], [3.533, 8.519, 12.749], [1.553, 7.498, 9.207], [9.752, 8.802, 6.44], [9.444, 0.815, 5.851], [1.853, 4.984, 5.874], [2.305, 1.445, 14.339], [10.344, 5.138, 10.497], [3.759, 10.139, 16.114], [1.205, 10.164, 11.781], [2.332, 1.76, 12.723], [7.059, 2.746, 14.051], [5.972, 3.663, 13.252], [0.121, 3.906, 9.444], [8.699, 10.322, 8.318], [7.526, 8.337, 9.651], [6.323, 5.03, 11.19], [9.584, 0.97, 12.186], [0.407, 6.58, 9.921], [1.623, 1.804, 10.059], [2.088, 3.343, 7.808], [0.411, 4.818, 11.972], [8.374, 9.772, 9.779], [4.987, 2.986, 9.51], [8.429, 3.034, 11.274], [6.503, 2.715, 9.99], [5.295, 6.881, 6.839], [0.459, 7.579, 20.782], [7.819, 0.519, 24.504], [7.491, 9.269, 22.691], [5.029, 5.769, 20.422], [9.913, 2.221, 20.334], [5.846, 2.818, 18.454], [10.26, 0.524, 24.453], [4.962, 9.276, 22.494], [8.354, 8.912, 19.395], [4.702, 2.924, 16.631], [1.128, 4.019, 22.979], [2.568, 4.018, 24.506], [5.009, 7.524, 24.453], [8.964, 5.77, 24.079], [0.965, 3.948, 20.86], [7.819, 4.019, 24.508], [2.241, 2.269, 22.692], [1.942, 0.336, 18.9], [7.288, 7.499, 18.586], [4.726, 4.723, 15.609], [7.638, 4.213, 19.004], [0.275, 9.741, 18.507], [2.569, 0.518, 24.506], [0.887, 0.569, 20.765], [6.035, 5.749, 18.6], [3.074, 9.667, 19.902], [7.491, 2.271, 22.692], [3.713, 5.769, 24.08], [3.714, 9.268, 24.079], [6.378, 4.021, 22.981], [8.993, 4.026, 20.533], [10.321, 5.71, 20.328], [9.991, 9.433, 20.363], [2.241, 9.269, 22.691], [4.476, 8.702, 15.852], [3.728, 4.184, 20.398], [8.614, 2.436, 18.647], [3.3, 1.905, 19.278], [8.543, 3.463, 14.269], [6.267, 4.003, 20.789], [7.882, 7.714, 16.747], [6.177, 7.467, 20.86], [4.936, 2.418, 20.323], [1.127, 0.52, 22.98], [8.965, 2.27, 24.081], [10.26, 4.025, 24.45], [10.214, 2.276, 22.495], [1.157, 5.502, 18.753], [7.819, 7.519, 24.505], [1.128, 7.52, 22.978], [8.964, 9.269, 24.08], [2.568, 7.518, 24.504], [10.212, 9.279, 22.494], [10.212, 5.778, 22.494], [4.848, 9.066, 20.336], [6.01, 7.205, 13.782], [4.629, 0.841, 16.784], [2.974, 4.76, 14.478], [2.241, 5.768, 22.691], [2.17, 3.728, 19.182], [6.378, 7.52, 22.98], [5.724, 0.527, 20.584], [6.378, 0.519, 22.979], [8.604, 6.133, 19.364], [7.491, 5.769, 22.693], [10.26, 7.524, 24.45], [8.296, 4.54, 17.141], [3.714, 2.268, 24.081], [4.963, 2.275, 22.497], [5.009, 4.024, 24.452], [5.009, 0.521, 24.452], [4.962, 5.778, 22.496], [0.851, 1.19, 15.017], [3.79, 7.145, 19.771], [9.914, 2.86, 16.438], [0.904, 4.436, 14.738], [3.886, 5.054, 12.75], [8.836, 6.109, 13.825], [7.758, 7.277, 12.152], [8.788, 0.62, 20.519], [2.959, 6.676, 15.028], [7.274, 0.46, 18.268], [0.792, 2.263, 18.644], [2.443, 9.856, 17.068], [3.209, 0.128, 14.653], [10.254, 9.533, 15.834], [10.002, 4.719, 13.552], [4.306, 7.786, 14.194], [5.754, 8.913, 18.574], [3.213, 4.167, 17.523], [3.098, 6.79, 17.543], [7.057, 5.78, 15.51]]}, "structure_after_r2SCAN": {"cell_angstrom": [10.5, 10.5, 30.0], "elements": "O Si O Si O O O Si Si Si Si O O O O O O O Si O O O O O O O O Si Si O O O Si Si Si Si O O O O O Si O Si Si O O Si O O O Si Si Si O O Si O O O O O O O O O O Si Si O O Si O O O Hf Hf O O O O Hf Hf O O Hf O O O Hf Hf O Hf O O O O O O Hf Hf Hf O Hf Hf O O O O O O O O O Hf Hf Hf O O O O Hf Hf O O O Hf O O Hf O Hf Hf O Hf O O O O Hf O O O O O O Ac O O O Ac O O Ac O O O Ac Ga Ga O O Ac Ac", "tags": "00011100100010000111001100100010110000110000111000011111110011111011111012211122112222122111112111222211121111111112222122222211112121212212222211111111111111111111", "positions_angstrom": [[5.39, 8.342, 6.126], [2.246, 3.444, 6.21], [2.34, 6.485, 8.194], [3.684, 8.823, 11.215], [8.741, 5.346, 10.715], [6.761, 2.447, 15.462], [1.194, 2.421, 5.492], [0.856, 8.887, 6.708], [7.527, 4.064, 10.324], [4.861, 2.137, 6.824], [2.404, 6.354, 6.564], [0.125, 1.775, 7.817], [9.649, 9.162, 10.599], [1.341, 10.381, 6.27], [5.27, 7.155, 8.441], [6.27, 3.005, 6.836], [5.158, 4.375, 8.684], [4.254, 3.291, 10.931], [2.264, 0.845, 11.194], [9.082, 0.439, 16.076], [3.773, 2.955, 5.917], [7.704, 4.504, 8.72], [7.496, 1.288, 13.081], [3.346, 2.564, 14.891], [3.962, 6.274, 6.196], [1.108, 8.76, 8.306], [2.639, 8.011, 10.276], [6.443, 4.4, 7.689], [5.823, 9.786, 6.739], [7.312, 9.922, 6.15], [7.614, 0.274, 10.671], [1.628, 7.661, 5.97], [5.107, 4.176, 12.046], [8.252, 1.442, 11.644], [0.986, 2.712, 8.797], [5.941, 8.342, 9.297], [6.418, 5.698, 6.697], [5.719, 9.681, 8.368], [3.597, -0.058, 10.874], [9.726, 9.058, 13.16], [4.353, 1.982, 8.375], [0.433, 1.247, 6.314], [5.031, 0.62, 6.266], [8.786, 10.09, 6.703], [10.271, 9.926, 11.932], [5.243, 8.424, 10.741], [3.545, 8.348, 12.722], [1.553, 7.498, 9.207], [9.752, 8.802, 6.44], [9.444, 0.815, 5.851], [1.853, 4.984, 5.874], [2.546, 1.351, 14.106], [10.359, 5.145, 10.469], [4.092, 10.134, 15.743], [1.337, 10.072, 11.68], [2.449, 1.752, 12.529], [7.239, 2.649, 13.931], [6.025, 3.358, 13.123], [0.121, 3.906, 9.444], [8.699, 10.322, 8.318], [7.537, 8.301, 9.594], [6.346, 4.966, 11.226], [9.777, 0.962, 11.904], [0.383, 6.595, 9.885], [1.677, 1.752, 9.967], [2.088, 3.343, 7.808], [0.518, 4.829, 11.893], [8.398, 9.713, 9.74], [4.986, 2.985, 9.508], [8.455, 2.975, 11.19], [6.503, 2.684, 9.951], [5.295, 6.881, 6.839], [0.839, 7.518, 20.455], [8.16, 0.464, 24.134], [7.832, 9.214, 22.32], [5.372, 5.732, 20.02], [10.208, 2.152, 19.98], [6.138, 2.815, 18.156], [10.6, 0.469, 24.083], [5.303, 9.22, 22.124], [8.718, 8.954, 19.003], [4.897, 2.837, 16.398], [1.469, 3.964, 22.609], [2.909, 3.963, 24.136], [5.35, 7.468, 24.082], [9.305, 5.714, 23.709], [1.291, 3.879, 20.494], [8.16, 3.964, 24.138], [2.582, 2.214, 22.321], [2.229, 0.387, 18.481], [7.656, 7.486, 18.323], [5.088, 4.552, 15.437], [7.976, 4.136, 18.684], [0.798, 9.404, 18.193], [2.91, 0.463, 24.135], [1.285, 0.497, 20.365], [6.431, 5.694, 18.276], [3.46, 9.612, 19.279], [7.832, 2.215, 22.322], [4.054, 5.713, 23.71], [4.055, 9.212, 23.709], [6.719, 3.965, 22.61], [9.313, 3.962, 20.218], [10.624, 5.648, 20.012], [10.339, 9.372, 20.008], [2.582, 9.214, 22.321], [4.747, 8.672, 15.648], [4.04, 4.181, 19.896], [8.852, 2.295, 18.382], [3.637, 1.925, 18.757], [8.646, 3.525, 14.059], [6.562, 3.947, 20.469], [8.277, 7.729, 16.491], [6.547, 7.428, 20.495], [5.219, 2.404, 19.941], [1.468, 0.464, 22.61], [9.306, 2.214, 23.711], [10.6, 3.969, 24.079], [10.554, 2.221, 22.125], [1.433, 5.553, 18.472], [8.16, 7.464, 24.135], [1.47, 7.464, 22.607], [9.305, 9.214, 23.71], [2.909, 7.462, 24.133], [10.554, 9.223, 22.124], [10.553, 5.723, 22.124], [5.182, 9.03, 19.981], [6.117, 7.074, 13.685], [5.02, 0.734, 16.485], [3.103, 4.729, 14.698], [2.582, 5.713, 22.321], [2.431, 3.746, 18.738], [6.719, 7.464, 22.609], [5.991, 0.499, 20.21], [6.719, 0.463, 22.609], [8.925, 6.113, 19.112], [7.832, 5.713, 22.323], [10.601, 7.469, 24.08], [8.72, 4.497, 16.91], [4.055, 2.213, 23.711], [5.304, 2.22, 22.127], [5.35, 3.968, 24.082], [5.35, 0.466, 24.081], [5.303, 5.723, 22.126], [1.125, 1.011, 14.783], [4.095, 7.146, 19.574], [10.145, 2.649, 16.076], [1.034, 4.369, 14.661], [3.99, 4.964, 12.906], [9.082, 6.207, 13.772], [7.855, 7.301, 12.091], [9.21, 0.528, 20.35], [3.1, 6.667, 15.171], [7.377, 0.438, 17.692], [1.065, 2.211, 18.277], [2.722, 9.977, 16.658], [3.603, 0.121, 14.28], [10.314, 9.202, 15.516], [10.17, 4.779, 13.48], [4.422, 7.618, 14.122], [6.086, 8.839, 18.258], [3.149, 4.07, 16.926], [2.844, 7.454, 17.628], [7.271, 5.663, 15.376]]}, "run_times": ["melt and quench of 2 cells with the learned potential PET-MAD, 64 runs (164 atoms): 3,773 to 7,438 s each on 4 vCPUs (AMD EPYC).", "r²SCAN relaxation, 128 runs (164 atoms): 340 to 8,489 s each on 16 vCPUs (AMD EPYC, Intel Xeon).", "HSE06 single point, 4 runs (164 atoms): 819 to 1,460 s each on 16 vCPUs (AMD EPYC)."]}